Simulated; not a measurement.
{"formula": "La6Ge3S14", "space_group": "P3", "property": "effective masses", "method": {"name": "r²SCAN without spin–orbit coupling or phonons, as the bare bands' conductivity masses, averaged over each edge's carriers at 300 K", "program": "The DFT code and BoltzTraP2 26.3.1", "known_error": "In our tests against HSE06 with spin–orbit coupling, r²SCAN's mean masses were 8% off for the electrons of 12 semiconductors and 13% off for the holes of nine, which were mostly too light."}, "notes": ["A carrier's mass is the harmonic mean over directions.", "The distance to the next band is the least at one k-point, among the states within 0.1 eV of the edge.", "Coordinates of k are in the reciprocal axes of the conventional cell.", "The remaining notes are on the crystal's structure and ground state.", "The gap in r²SCAN is typically 20 to 30% too narrow, by our tests."], "values": {"electron_mass_mₑ": 1.0, "electron_masses_by_direction_mₑ": {"in the ab plane": 1.4, "along c": 0.66}, "electron_density_of_states_mass_mₑ": 1.5, "effective_density_of_conduction_states_at_300_K_per_cm3": 4.5e+19, "conduction_bottom_at": "near k = (0.63, −0.31, 0.01)", "distance_to_the_next_conduction_band_eV": 0.23, "hole_mass_mₑ": 2.5, "hole_masses_by_direction_mₑ": {"in the ab plane": 4.4, "along c": 1.3}, "hole_density_of_states_mass_mₑ": 3.6, "effective_density_of_valence_states_at_300_K_per_cm3": 1.7e+20, "valence_top_at": "near k = (0.31, 0.31, 0.47)", "distance_to_the_next_valence_band_eV": 1.07}, "structure": {"cell": {"a": 10.438, "c": 5.851}, "sites": [["La", "3d", 0.0226, 0.4564, 0], ["La", "3d", 0.3071, 0.2085, 0.5097], ["Ge", "1a", 0, 0, 0.0945], ["Ge", "1b", "1/3", "2/3", 0.5842], ["Ge", "1c", "2/3", "1/3", 0.2505], ["S", "1a", 0, 0, 0.7214], ["S", "1b", "1/3", "2/3", 0.212], ["S", "3d", 0.0772, 0.2235, 0.2429], ["S", "3d", 0.1879, 0.7442, 0.7357], ["S", "3d", 0.4109, 0.2463, 0.996], ["S", "3d", 0.5046, 0.0837, 0.4834]], "relaxed_in": "r²SCAN", "starting_structure": "a calculated one from the Alexandria database"}, "ground_state": {"method": "r²SCAN", "program": "dft", "energy_above_hull_meV_per_atom": 4, "magnetic_order": "none"}, "run_times": {"this_property": ["r²SCAN single point with band energies, 5 runs (23 atoms, 24 k-points): from 18 s (bands at 22 k-points) to 2.0 min (bands at 320 k-points) on 16 vCPUs (AMD EPYC), summing to 6.9 min.", "r²SCAN single point with band energies (23 atoms, 24 k-points, bands at 2 k-points): 25 s on 4 vCPUs (AMD EPYC).", "BoltzTraP2, band interpolation and Boltzmann transport (23 atoms, 4 bands, 402 irreducible k-points): 4 s on 4 vCPUs (AMD EPYC).", "Together these used 1.9 vCPU-hours."]}}